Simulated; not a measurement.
{"formula": "NbRu3", "space_group": "P6_3/mmc", "property": "relaxed structure and formation energy", "method": {"name": "r²SCAN", "program": "dft", "known_error": "On alloys and other crystals with few anions or none in our tests, it missed measured formation enthalpies by 0.05 eV per atom and volumes by 1.5% on average. Its competing phases and elements may have used any of our builds. Put on one zero, their energies agreed within 0.13 meV per atom in nine of ten, but about one magnetic run in fifty ended in another state."}, "notes": ["A learned potential took the relaxation's first steps, and DFT finished it. No distortion of lower symmetry was looked for, except any that an order of spins or orbitals brings, so the crystal may be unstable against one.", "The hull is built from a list of measured and predicted phases of these elements, in the same method. Most of those were relaxed by a learned potential and then loosely by DFT, which in a few left the potential's cell as it was.", "In our tests the cohesive energies of 22 transition metals missed by 0.4 eV per atom on average, and a compound carries its elements' errors in proportion.", "The states at the Fermi level are averaged over about 0.1 eV.", "The formation energy is relative to bcc Nb and hcp Ru.", "The relaxed crystal is itself among the listed phases, one from the Materials Project."], "structure": {"cell": {"a": 5.55, "c": 4.355}, "sites": [["Nb", "2c", "1/3", "2/3", 0.25], ["Ru", "6h", 0.8342, 0.6684, 0.25]], "relaxed_in": "r²SCAN", "before_relaxation": {"source": "a calculated one from the Materials Project", "space_group": "P6_3/mmc", "cell": {"a": 5.56, "c": 4.381}, "sites": [["Nb", "2c", "1/3", "2/3", 0.25], ["Ru", "6h", 0.8353, 0.6706, 0.25]]}}, "values": {"formation_energy_eV_per_atom": -0.139, "energy_above_hull_meV_per_atom": 56, "cohesive_energy_eV_per_atom": 6.47, "band_gap_eV": 0.0, "states_at_fermi_level_per_eV_per_atom": 1.39, "unenhanced_sommerfeld_coefficient_mJ_per_K2_per_mol_of_atoms": 3.28, "density_g_per_cm3": 11.32, "volume_Å3_per_atom": 14.52, "magnetic_order": "none", "dimensions_of_bonding": 3, "is_polar": false, "nearest_neighbours_Å": {"Ru–Ru": 2.7, "Nb–Ru": 2.71}, "neighbours": {"Nb": "12 Ru (6 at 2.71 and 6 at 2.77 Å) [anticuboctahedron]", "Ru": "8 Ru (4 at 2.70, 2 at 2.76 and 2 at 2.79 Å) and 4 Nb (2 at 2.71 and 2 at 2.77 Å) [anticuboctahedron]"}, "shortest_distances_of_other_pairs_Å": {"Nb–Nb": 3.87}, "lowest_mixture_of_other_formulas": [{"formula": "Nb3Ru5", "space_group": "Pbam", "share_of_atoms": 0.667, "formation_energy_eV_per_atom": -0.292, "structure_is_from": "our own calculations"}, {"formula": "Ru", "share_of_atoms": 0.333}], "energy_above_that_mixture_meV_per_atom": 56}, "measured": ["Measured on NbRu3 (phase not stated): band gap 0 eV (a metal, no gap)."], "notes_on_the_results": {"notes": ["Another structure of this formula, one from our own calculations in space group C2/m, lies 50 meV per atom below the crystal. That structure has a formation energy of −0.189 eV per atom and 14.5 Å³ per atom, and is listed with 8 atoms in its primitive cell. On its own mesh of k-points, that structure's gap is zero in r²SCAN.", "No lower state came from starting with parallel or opposed spins."]}, "run_times": {"relaxation_and_ground_state": ["The learned potential PET-MAD, first guess at the structure, which DFT may not use (8 atoms): 10 s on 4 vCPUs (Intel Xeon).", "r²SCAN single point, 15 runs (8 atoms): from 5 s (392 k-points, light settings) to 19 s (392 k-points, spin-polarised, light settings) on 4 vCPUs (AMD EPYC), summing to 2.5 min.", "r²SCAN single point, 2 runs (16 atoms, 192 k-points, spin-polarised, light settings): 13 to 14 s each on 16 vCPUs (AMD EPYC).", "r²SCAN relaxation (8 atoms, 441 k-points, 6 steps): 9 s on 4 vCPUs (AMD EPYC).", "r²SCAN single point with band energies (8 atoms, 441 k-points, bands at 166 k-points): 11 s on 4 vCPUs (AMD EPYC).", "Together these used 19 vCPU-minutes."]}}